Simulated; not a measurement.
{"formula": "Sc2CrSbO8", "space_group": "Cmmm", "property": "band gap and magnetic moments under pressure", "method": {"name": "r²SCAN+U (U = 1 eV on Cr), from cells of slightly less and more volume with the shape and atoms relaxed, at 0 K", "program": "dft", "known_error": "In our tests of r²SCAN on nine mostly stiff crystals without moments, the gap's dE/d ln V was on average 1.0 eV from the measured one and its dE/dP 7 meV per GPa, though a soft crystal's error per GPa can be many times that, and those tests say nothing of a magnet's slopes."}, "notes": ["The slopes leave out spin–orbit coupling, which can change them.", "The remaining notes are on the crystal's structure and ground state.", "r²SCAN+U can choose the wrong magnetic order, or give one to a crystal that really has none."], "caution": "The crystal's structure or ground state is in some doubt; see the notes after the results.", "values": {"gap_slope_with_pressure_meV_per_GPa": 11.3, "gap_slope_with_log_volume_eV": -2.23, "least_direct_gap_slope_with_log_volume_eV": -2.13, "log_moment_slope_with_log_volume": 1.52, "hydrostatic_bulk_modulus_GPa": 197}, "structure": {"cell": {"a": 6.514, "b": 6.727, "c": 6.159}, "sites": [["Sc", "4k", 0, 0, 0.2486], ["Cr", "2b", 0.5, 0, 0], ["Sb", "2c", 0.5, 0, 0.5], ["O", "4g", 0.2269, 0, 0], ["O", "4h", 0.2017, 0, 0.5], ["O", "8n", 0, 0.3141, 0.2423]], "relaxed_in": "r²SCAN+U (U = 1 eV on Cr)", "starting_structure": "a calculated one from the Alexandria database"}, "ground_state": {"method": "r²SCAN+U", "program": "dft", "energy_above_hull_meV_per_atom": 99, "band_gap_eV": 0.41, "band_gap_with_spin_orbit_eV": 0.41, "magnetic_order": "ferromagnetic", "kind_of_order_is_decided_in_this_method": false}, "notes_on_the_results": {"notes": ["With 2% less and more volume (steps of 0.02 in ln V), and the shape and atoms relaxed, in the same magnetic order, the pressure changes by +4.13 and −3.75 GPa, which is a bulk modulus of 197 GPa. Each 1% of volume changes a by 0.31%, b by 0.44% and c by 0.25%.", "The r²SCAN+U gap changes by +46 meV when squeezed and by −43 meV when stretched, so dE/d ln V is −2.23 eV and dE/dP is 11.3 meV per GPa.", "The least direct gap changes by +44 meV when squeezed and by −41 meV when stretched, so its dE/d ln V is −2.13 eV and its dE/dP is 10.8 meV per GPa.", "The integral of the spin density's size, which is 0.15 μB per atom, changes by −2.90% when squeezed and by +3.16% when stretched, so d ln m/d ln V is 1.52. The net moment doesn't change.", "The remaining notes are on the crystal's structure and ground state.", "The magnetic order is undecided, since the lowest states are too close to rank with confidence.", "The gap depends on the order: in r²SCAN+U and on the same k-points, another state, with opposed spins and no net moment, has a gap that is 0.09 eV wider.", "In our tests on oxides of tetravalent or pentavalent Cr, so narrow a gap in r²SCAN with a U was typically a quarter of HSE06's. So it may be several times too narrow, though the only one that we could set against measurement was too wide."]}, "run_times": {"this_property": ["r²SCAN+U relaxation in a fixed cell, 6 runs (12 atoms, 300 k-points, spin-polarised): from 7 s (1 step) to 27 s (5 steps) on 16 vCPUs, summing to 1.7 min.", "r²SCAN+U single point with band energies, 3 runs (12 atoms, 300 k-points, spin-polarised): from 9 s (bands at 58 k-points) to 12 s (bands at 45 k-points) on 16 vCPUs, summing to 32 s.", "Together these used 35 vCPU-minutes."]}}